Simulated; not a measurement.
{"property": "core-level binding energies and their shifts (XPS)", "surface": "α-cristobalite SiO₂(101) with 2.4 OSiMe₃ and 2.4 OH per nm²", "species": "MeOH (methanol), adsorbed whole. No atom of it is within bonding distance of the surface. It donates 1 hydrogen bond and accepts 1 hydrogen bond.", "structure_from": "r²SCAN+rVV10 in our DFT code relaxed it, after a search with a learned potential. It's the lowest structure found in which the adsorbate stays whole, and its reactions, which may lead lower, weren't searched for. In that functional it lies at -0.77 eV from the clean slab and the free adsorbate.", "series": ["Core levels after adsorption of water and the alcohols, ROH, on α-cristobalite SiO₂(101) with 2.4 OSiMe₃ and 2.4 OH per nm², changing the group R", "Core levels after adsorption of MeOH on the metals, nitrides and oxides that meet in selective deposition, changing the surface", "Core levels after adsorption of MeOH on α-cristobalite SiO₂(101), changing how the surface is ended"], "slab": "The slab was cut from the bulk crystal, with two sheets of tetrahedra. Its lowest layers are held at the bulk's places, and their cut bonds are capped with H. Its top was annealed with the learned potential PET-MAD-S 1.6, and r²SCAN+rVV10 then chose among several forms. SiMe₃ took the place of H in half of the silanols. Here its cell has 65 O, 36 Si, 52 H and 13 C in all, on 1.63 nm², which makes 0.61 of the added species per nm². The groups are crowded, and this is one of several ways to place them.", "definition": "A binding energy is the energy that takes one electron out of that atom's core shell, with the other electrons relaxed and the nuclei held, as in the main line of an X-ray photoelectron spectrum (XPS). It counts from the clean face's vacuum level, with the substrate's own lines held where they are on the clean face, as spectra are aligned in practice. A measured spectrum counts from the sample's Fermi level, and so lies several eV lower, so it's the distances between the lines here, the substrate's included, that compare with one. A shift is this line less the other, so that a positive one is a higher binding energy. Its initial-state part is the change in the depth of the shell's Kohn–Sham level without a hole, and its final-state part is the rest, which is negative where the hole is better screened. Satellites, multiplets and vibrations are left out.", "method": "Plane-wave PAW DFT in VASP 6.6.1, in r²SCAN, HSE06 and PBEsol, all on that one structure, with a cutoff of 450 eV, real-space projectors, Gaussian smearing of 0.05 eV, the Γ point, and the Coulomb kernel cut off across the vacuum. The PAW files are O, Si_GW, H and C. Each energy is the difference of two self-consistent total energies, with and without the hole (ΔSCF). The hole is spherical and has no spin, and the rest of the core is frozen. The runs have no spin. The electron leaves the slab. Our own classical correction turns the thin slab, with a hole in every cell, into a thick solid with one hole. It treats the hole as a charge in a layered dielectric (after Komsa and Pasquarello, Phys. Rev. Lett. 110, 095505, 2013), whose permittivity is the slab's own answer to a field in r²SCAN. With a hole the bands' fillings are held, with few or no empty bands, so VASP's warnings of too few bands and of their order are expected. The energy is minimised until a step gains under 3 meV, or for at most 16 steps (twice, if those still gain over 30), in PBEsol from the ground state's orbitals, and then in each other functional from the last one's. That aims at the state which grows out of the ground state, though where the hole pulls an empty level down, electrons can drift into it. Charges are Bader's, from critic2, and count the hole's own. They're only a rough guide to a shift, since a hole makes its atom's basin swell, and the border between two atoms of one element moves easily. So a species' gain of Bader electrons overstates what the hole draws from the slab, most of all where its atom is bonded to the surface. A bond here is a distance within about 0.4 Å of the sum of two covalent radii.", "scale": "The calculation gives only differences, so each functional is made to match one measured line of each element, which no shift depends on: O 1s at 539.9 eV in H2O gas (as given by Ozaki et al., 2016); C 1s at 290.84 eV in CH4 gas (as given by Wang and Chong, 2025); Si 2p3/2 at 107.1 eV in SiH4 gas (our estimate from the 107.3 eV that Ozaki et al., 2016 give for Si 2p, which we take for the doublet's centre).", "known_errors": "Our lab check was on OH, water and small molecules on oxides, half of them on TiO₂. r²SCAN missed 14 measured shifts between two lines of one element in one sample by 0.30 eV on average, or 11% of their mean size (HSE06 by 0.31 eV and PBEsol by 0.29 eV), and by 1.1 at most, and had the right sign in 14 of the 14 of 0.2 eV or more. It missed 4 distances between lines of unlike elements by 0.34 eV on average, or 0.16% (HSE06 by 0.26 eV and PBEsol by 0.53 eV), and by 0.5 at most. That met our own marks. It had no case like this one, with such a species on this sort of substrate, so these values' errors may be larger. On the molecules by which we chose the PAW files, r²SCAN's shifts differed on average from those of all-electron PySCF, whose whole core relaxes, by 0.03 eV for O (2%; 8 molecules; 0.05 eV in the final-state part alone), 0.05 eV for C (1%; 10 molecules; 0.03 eV in the final-state part alone) and 0.18 eV for Si (7%; 6 molecules; 0.11 eV in the final-state part alone). In tests on a few insulators and semiconductors, a line moved by 0.03 eV on average and 0.16 at most with the holes twice as far apart, at the same coverage (21 holes, in PBEsol); by 0.03 eV on average and 0.10 at most with a thicker slab (9 holes, in PBEsol); by 0.01 eV on average and 0.08 at most with a finer k-mesh (15 holes, in PBEsol); by 0.03 eV on average and 0.13 at most with a cutoff of 600 eV and exact projectors (9 holes, in r²SCAN). Between our thin slabs of one compound, the distance of the substrate's own lines from each other varies by up to about 0.4 eV (0.7 in SrTiO₃). No shift of a surface species from a free molecule was checked against measurements, and such a one also has the error of the face's vacuum level. The lines are for this coverage, and include the field of the species in the other cells. In three PBEsol tests outside metals, a quarter of the coverage moved a line by 0.14 to 0.37 eV, or 14 to 27% of the species' change to the vacuum level. A line also depends on its structure: bonds 0.02 Å shorter moved one molecule's Hf 4f by 0.22 eV.", "substrate": {"about": "Its own lines are of a hole on one atom near the clean slab's middle, which is only 7 Å under its outermost atoms, moved by their initial-state shifts to the mean of that element's atoms there.", "binding_energy_eV": {"Si 2p3/2": {"r²SCAN": 107.84, "HSE06": 107.87, "PBEsol": 107.58}, "O 1s": {"r²SCAN": 537.27, "HSE06": 537.23, "PBEsol": 537.22}}, "electronic_permittivity_in_the_slab's_middle_in_r²SCAN": 2.2, "change_of_the_vacuum_level_from_the_clean_face's_in_r²SCAN_eV": -0.05}, "lines": [{"line": "O 1s", "atom": "O1", "which_is": "O in MeOH (which has no bond to the surface), bonded to H and C", "atoms_like_it_with_itself": 1, "bond_lengths_ang": {"H": [0.97], "C": [1.43]}, "hydrogen_bonds": ["accepted from O, 1.71 Å from the H", "donated to O, 2.03 Å from the H"], "height_over_the_clean_face's_outermost_heavy_atom_ang": -1.9, "binding_energy_eV": {"r²SCAN": 537.82, "HSE06": 537.8, "PBEsol": 537.83}, "shifts": [{"from": "the substrate's own line", "eV": {"r²SCAN": 0.55, "HSE06": 0.57, "PBEsol": 0.61}, "initial-state_part_in_r²SCAN_eV": 0.17, "final-state_part_in_r²SCAN_eV": 0.38}, {"from": "free MeOH's O bonded to H and C", "eV": {"r²SCAN": -1.28, "HSE06": -1.3, "PBEsol": -1.35}, "initial-state_part_in_r²SCAN_eV": 0.21, "final-state_part_in_r²SCAN_eV": -1.49}], "in_r²SCAN": {"bader_charge_without_and_with_the_hole_e": [-1.22, -0.74], "species'_gain_of_bader_electrons_with_the_hole": 0.13, "correction_for_the_hole's_images_already_included_eV": 2.14}}, {"line": "C 1s", "atom": "C2", "which_is": "C in MeOH (which has no bond to the surface), bonded to 3 H and O", "atoms_like_it_with_itself": 1, "bond_lengths_ang": {"H": [1.09, 1.09, 1.09], "O": [1.43]}, "height_over_the_clean_face's_outermost_heavy_atom_ang": -1.3, "binding_energy_eV": {"r²SCAN": 291.25, "HSE06": 291.27, "PBEsol": 291.16}, "shifts": [{"from": "free MeOH's C bonded to 3 H and O", "eV": {"r²SCAN": -1.25, "HSE06": -1.26, "PBEsol": -1.32}, "initial-state_part_in_r²SCAN_eV": -0.04, "final-state_part_in_r²SCAN_eV": -1.21}], "in_r²SCAN": {"bader_charge_without_and_with_the_hole_e": [0.49, -0.57], "species'_gain_of_bader_electrons_with_the_hole": 0.1, "correction_for_the_hole's_images_already_included_eV": 2.17}}], "agreement_of_the_functionals": {"shifts_whose_sign_they_agree_on": 3, "shifts_whose_sign_they_disagree_on": 0, "their_mean_span": "0.06 eV, or 6% of the shifts' mean size"}, "clean_face's_top_atoms'_binding_energies_in_r²SCAN_eV": ["C bonded to 3 H and Si, 0.0 Å deep: 289.00", "O bonded to H and Si, 3.3 Å deep: 537.76", "O bonded to 2 Si, 2.7 Å deep: 536.72", "C bonded to 3 H and Si, 0.8 Å deep: 288.84", "C bonded to 3 H and Si, 1.9 Å deep: 288.60"], "structure": {"about": "In Å, with z along the outward normal. The atoms with lines are numbered, and the rest of the species and the slab's nearest atoms follow.", "cell_ang": [[12.857, 0.0, 0.0], [-2.052, 12.692, 0.0], [0.0, 0.0, 23.0]], "atoms": ["O1 0.00 0.00 0.00", "C2 -1.09 -0.71 0.59", "H -1.59 -1.35 -0.14", "H -0.68 -1.33 1.38", "H -1.82 -0.02 1.02", "H -0.38 0.70 -0.55", "H 1.15 -0.89 -0.90", "O -1.91 1.73 -1.40", "H -0.77 2.35 1.04", "H -0.23 -3.60 0.87", "H -2.85 -2.69 1.78", "O -1.13 -0.21 -2.87", "O -2.15 -2.60 -2.39", "H 1.74 0.87 1.81", "O 1.84 -1.45 -1.33", "O 1.71 2.37 -0.84", "H -2.21 2.63 -1.21", "Si -1.93 1.18 -2.94", "H -1.34 -4.23 -0.35", "H -4.64 0.63 0.08", "C -0.25 3.31 1.02", "H -4.81 -0.74 1.18", "C -0.32 -4.28 0.02", "H 0.35 -3.90 -0.76", "Si 1.56 3.04 0.68", "Si -1.21 -1.74 -3.39", "H -0.73 3.95 0.27", "C -5.21 0.24 0.93", "H -5.01 0.90 1.78", "H -2.25 -4.34 1.93"]}, "run_times": ["the ground state of a slab in VASP, in PBEsol and then r²SCAN and then HSE06, with its answer to a field (166 atoms): 1,909 s on 16 vCPUs (AMD EPYC).", "a core hole of a slab in VASP, in PBEsol and then r²SCAN and then HSE06, 2 runs (166 atoms): 842 to 929 s each on 16 vCPUs (AMD EPYC, Intel Xeon)."]}